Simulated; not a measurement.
{"formula": "In2TeO6", "space_group": "P321", "property": "point defect", "of": {"defect": "F on O's site", "site": ["O", "6g", 0.1285, 0.5887, 0.2677]}, "method": {"name": "r²SCAN supercell at one k-point, searched from several starting structures in PBEsol, corrected for its size, and set against HSE06's band edges", "program": "VASP 6.6.1, with our DFT code for the band edges and the permittivity, and pydefect 0.10.1 for the correction"}, "notes": ["The remaining notes are on the crystal's structure and ground state.", "The gap of an oxide of Zn, Cd, In or tetravalent Sn in r²SCAN is often half the real one."], "caution": "Some of these results are doubtful; see the notes after them.", "values": {"host_band_gap_eV": 3.09, "stable_charges": [1, 0], "further_charges_may_be_stable": true, "transition_levels": [{"charges": "+1/0", "above_valence_band_eV": null, "below_conduction_band_eV": null}], "formation_energy_with_fermi_level_at_valence_band_top_eV": {"+1": -2.08, "0": null, "-1": 4.69}, "formation_energy_with_fermi_level_in_mid_gap_eV": -0.54, "growth_for_these_energies": {"favours_the_defect": "most", "chemical_potentials_from_elements_at_0_K_eV": {"F": -2.81, "O": -1.32}, "in_equilibrium_with": ["solid InOF from the Materials Project", "solid In(TeO₃)F from the Materials Project"]}, "unpaired_electrons": {"+1": 0, "0": 1}}, "structure": {"cell": {"a": 8.923, "c": 4.845}, "sites": [["In", "3e", 0.3698, 0, 0], ["In", "3f", 0.7065, 0, 0.5], ["Te", "1a", 0, 0, 0], ["Te", "2d", "1/3", "2/3", 0.4913], ["O", "6g", 0.0864, 0.2059, 0.2194], ["O", "6g", 0.1285, 0.5887, 0.2677], ["O", "6g", 0.2206, 0.46, 0.7148]], "relaxed_in": "r²SCAN", "starting_structure": "a calculated one from the Materials Project"}, "ground_state": {"method": "r²SCAN", "program": "our DFT code", "energy_above_hull_meV_per_atom": 0, "magnetic_order": "none"}, "notes_on_the_results": {"notes": ["Charges from +1 to −1 were calculated, in a supercell of 81 atoms whose images lie 10.2 Å apart. There, at one mean-value k-point, away from Γ, VASP relaxed 13 defect structures with PBEsol, and then, with r²SCAN, the best at each charge that the defect held. A relaxation stops, often at its first step in the second functional, once it is predicted to gain under 4 meV more in the first or 8 meV in the second, and that gain is counted. One that runs out of steps may have up to 50 meV left. The size correction (after Kumagai and Oba) uses a static permittivity of 11.3 to 11.7 by axis. Of three sites it is on the one that is lowest at a charge of +1, by 0.02 and 0.20 eV in PBEsol. Its other charges were started only there, and on another site its levels may differ.", "Aligned by the mean electrostatic potential, HSE06's valence-band top lies 0.82 eV below r²SCAN's, and its conduction-band bottom 0.24 eV above r²SCAN's, whose gap is 2.03 eV with the supercell's settings. These values leave out spin–orbit coupling, which hardly changes the ground state's gap. Unless it is said below, a deep level stays put while those edges move, so its depth changes by that edge's shift.", "It isn't known whether the defect can turn negative.", "At a charge of +1, it has 1 Te at 2.10 Å and 2 In at 2.23 to 2.34 Å, where O had 1 Te at 1.93 Å and 2 In at 2.14 to 2.21 Å. At a charge of 0 the defect has the localised electron. 26% of its orbital is on one Te, with 47% in all on four O and 6% on one F nearby. The Te's 5 bonds to O, of 1.88 to 1.91 Å, lengthen by between 0.02 and 0.09 Å, and its bond to F, of 2.10 Å, lengthens by 0.31 Å.", "At a charge of −1 it or the atoms near it can rearrange, but the best such structure that was found misses being stable by 0.77 eV where it comes nearest: it has 2 In at 2.08 to 2.23 Å, where O had 1 Te at 1.93 Å and 2 In at 2.14 to 2.21 Å (of which 1 Te is now 2.65 Å away), and lies 0.7 Å off the site.", "The following capture's numbers are only for information, and aren't settled, since the energy of one of its two charges isn't. At a charge of 0 the defect can capture a hole from the valence-band top, which frees 2.91 eV. The atoms then move, by 2.1 amu^½ Å in mass-weighted distance, and give 1.28 eV to phonons, so the emission peaks at 1.64 eV. Of that relaxation, 0.28 eV is the correction for the cell's size, mostly for the ions' polarisation beyond it. The motion and its forces are only those within the cell. By the forces that set off that motion, the phonons' mean energy is 60 meV, and so the Huang–Rhys factor is 21. That makes the band 0.65 eV wide at half its height in the cold, and 0.72 eV at 300 K. The two states' parabolas cross 0.52 eV up, which is the classical barrier to capture without light. Any error in HSE06's gap passes into these energies.", "At a charge of −1 the extra electrons spread widely from each of the search's usual starting structures that settled in PBEsol, whose conduction band lies too low. So four distorted starting structures were relaxed again at a k-point where that band lies 1.33 eV higher. The lowest structure that kept those electrons localised was relaxed in r²SCAN at the usual k-point, and kept them there too.", "At a charge of 0 the electron is loosely trapped. In our tests such ones came out up to 1.1 eV deeper than in HSE06, so that charge's energy and levels aren't settled.", "These numbers aren't settled, and are only for information. With the Fermi level at the valence-band top, the formation energy came out at 0.83 eV at a charge of 0. A localised carrier's energy is from an orbital of the distorted cell without it, and moves with its band edge from r²SCAN to HSE06. Counted from the valence-band top, the runs put the level (+1/0) at 2.92 eV.", "F₂ and O₂ are taken as no richer than at 1000 K and 1 bar, and all else is at 0 K. With the Fermi level less than 2.08 eV above the valence-band top its energy is below zero, so it would form until it had pushed the Fermi level back.", "Only the nearest neighbours are listed, so longer bonds may be left out. HSE06 often makes so wide a gap too narrow, by a few tenths of an eV or, in the widest, by over 2 eV, so levels may lie further from one edge or both than is given, and one just inside the true gap may be missed. The edges' error also passes into the formation energies of charged states, and of those with a shallow or localised carrier.", "The remaining notes are on the crystal's structure and ground state.", "An estimate puts this formula's other structure higher. It rests on a stored DFT result in our DFT code's r²SCAN+rVV10, shifted by a fit to the scale of our DFT code's r²SCAN. Only the shift depends on a structure that a learned potential relaxed."], "on_the_method": {"known_error": "Twenty donors' levels were 0.15 eV from measured ones on average, but the seven deeper than 0.1 eV were 0.4 off and the worst 1.4; formation energies were 0.5 eV off for Schottky and Frenkel pairs, nearly all in halides, and a like calculation of neutral oxygen vacancies was 0.8 eV off."}}, "run_times": {"this_property": ["Our DFT code, r²SCAN single point (27 atoms, 36 k-points): 20 s on 4 vCPUs (Intel Xeon 6975P-C).", "Our DFT code, HSE06 single point with band energies (27 atoms, 36 k-points, bands at 1 k-point): 66 s on 16 vCPUs (AMD EPYC).", "Our DFT code, r²SCAN single point with band energies (27 atoms, 72 k-points, bands at 4 k-points): 27 s on 4 vCPUs (Intel Xeon 6975P-C).", "Our DFT code, r²SCAN DFPT Γ-point phonons, permittivity and Born charges with their ground state (27 atoms, 45 k-points, further k-points of its own for the field's response): 2.2 min on 16 vCPUs (AMD EPYC).", "pydefect, finite-size charge corrections, 16 runs: 2 to 5 s each on 4 vCPUs (AMD EPYC), summing to 40 s.", "Its runs, timed or not, include those on the perfect crystal, and any on an element, but not those behind its hull of competing phases."]}}